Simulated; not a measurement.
{"formula": "InVO4", "space_group": "I4_1/amd", "property": "orbital make-up of the electronic states", "method": {"name": "r²SCAN, with Löwdin's projections of the states", "program": "our DFT code", "known_error": "In our tests on 61 crystals, our DFT code and VASP agreed within 0.05 eV on a centre and 1 point on a share nine times in ten, but another choice of orbitals often changes a share by 10 to 60% of itself, and typically moves a centre by 0.1 eV, or by 0.3 for an early metal's d and 0.7 for a metal's p."}, "notes": ["Our DFT code projects the states on free atoms' orbitals, made orthogonal by Löwdin's method, and our own script averages over energy, so counts and shares are approximate.", "A shell's centre is the mean energy of the middle 80% of its filled states, over all its element's atoms, and its marks are the means around their 10% and 90% points. Its count includes its share of the bonds, so a formally empty shell has one too.", "What a shell has below the lowest energy that is counted, as in the 2s bands of N, O and F, is left out, so its count can be short.", "Energies are from the valence-band top, and states are counted down to −12 eV, or −17 for In 5s. A shell may have gaps between its marks, so its centre is a mean and needn't be a level. Weight in a distant band can pull a mark far out, and the centre too.", "The shares of the highest filled and the lowest empty state are means over any states that are degenerate with them. Those within 0.3 eV can differ, since a flatter band nearby can outweigh that state.", "The rest of the states lies in shells that aren't named, such as most elements' outer s, or in no orbital, as between the atoms. Most metals' empty p shells aren't projected on, so their neighbours' counts and shares take in part of that weight.", "These states are calculated without spin–orbit coupling, which would split In 5p.", "The remaining notes are on the crystal's structure and ground state.", "In our tests on thirteen oxides of pentavalent V, the gap in r²SCAN was from 13% narrower than the measured one to 30% wider, and more often wider."], "values": {"filled_shells": {"In 5s": {"electrons_per_atom": 0.5, "centre_eV": -5.31, "lower_mark_eV": -5.8, "upper_mark_eV": -3.9}, "In 5p": {"electrons_per_atom": 0.6, "centre_eV": -3.6, "lower_mark_eV": -4.4, "upper_mark_eV": -1.6}, "V 3d": {"electrons_per_atom": 2.9, "centre_eV": -3.14, "lower_mark_eV": -4.7, "upper_mark_eV": -1.7}, "O 2p": {"electrons_per_atom": 4.8, "centre_eV": -2.07, "lower_mark_eV": -4.4, "upper_mark_eV": -0.5}}, "shares_within_0.3_eV_of_the_valence_band_top_percent": {"O 2p": 98, "the rest": 1}, "shares_within_0.3_eV_of_the_conduction_band_bottom_percent": {"V 3d": 67, "In 5s": 16, "O 2p": 12, "In 5p": 2, "the rest": 3}, "shares_of_the_highest_filled_state_percent": {"O 2p": 99, "the rest": 1}, "shares_of_the_lowest_empty_state_percent": {"V 3d": 66, "In 5s": 19, "O 2p": 12, "the rest": 2}}, "structure": {"origin_choice": 2, "cell": {"a": 6.807, "c": 6.33}, "sites": [["In", "4a", 0, 0.75, 0.125], ["V", "4b", 0, 0.25, 0.375], ["O", "16h", 0, 0.0551, 0.2051]], "relaxed_in": "r²SCAN", "starting_structure": "a calculated one from the Open Quantum Materials Database"}, "ground_state": {"method": "r²SCAN", "program": "our DFT code", "energy_above_hull_meV_per_atom": 61, "magnetic_order": "none"}, "notes_on_the_results": {"notes": ["The remaining notes are on the crystal's structure and ground state.", "The crystal lies 61 meV per atom above another structure of this formula, a measured one (COD 2106117) in space group Cmcm."]}, "run_times": {"this_property": ["Our DFT code, r²SCAN single point with density of states (12 atoms, 6×6×6 k-mesh, 12×12×12 k-mesh for the density of states): 12 s on 16 vCPUs (AMD EPYC)."]}}